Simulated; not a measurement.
{"formula": "ZrCr2", "space_group": "I4_122", "property": "relaxed structure and ground state", "method": {"name": "r²SCAN+D4", "program": "dft", "in_general": "The crystal is relaxed with density functional theory in a plane-wave PAW code, using r²SCAN+D4, with spin. That is r²SCAN, a meta-GGA functional, with the D4 correction for dispersion forces. DFT starts from a learned potential's guess (PET-MAD or PET-OMat) where that lies near the starting structure, and from the starting structure too where the guess goes far. A few collinear magnetic orders are tried wherever a moment survives, and the relaxation keeps the starting symmetry unless such an order lowers it. All this is at 0 K, for perfectly ordered crystals, without zero-point energy, spin–orbit coupling or a Hubbard U. D4 adds an attraction between pairs of atoms, whose strength goes by their elements, their numbers of neighbours and their estimated charges, and a term for triples. For many elements the pairs' strength can change abruptly with the number of neighbours, which put steps of up to 40 meV per atom in the energies of their measured crystals as we scaled the cells. Such steps turned up with Be, Na, Mg, K, Ca, Cr, Mn, Fe, Co, Ni, Rb, Sr, Tc, Ru, Pd, In, Sn, Cs, Ba, Eu, Re, Os, Tl and Pb, though seldom with some of them. Smaller ones, of up to about 7 meV per atom, also turned up with some of the other elements, most often Mo and W.", "caveats": ["In our tests, without D4, r²SCAN made most magnetic metals' net moments too large, a few by over half. A weak moment can be several times too large, and even a large one may not be real.", "r²SCAN puts the magnetic metals Cr, Fe and Co too low in energy beside many of their compounds, so one that has been made can seem unstable, most of all where that element is among its competing phases. In our tests, the formation energies of CoSb, Co₂P, Zr₂Co, HfCo₂, FeGe, FeSi and Cr₃Si lay about 0.1 to 0.2 eV per atom above measured ones, but those of Pt's alloys with Cr or Fe (CrPt₃, FePt, FePt₃ and Fe₃Pt) lay about as far below."]}, "notes": ["r²SCAN puts the magnetic metals Cr, Fe and Co too low in energy beside many of their compounds, so one that has been made can seem unstable, most of all where that element is among its competing phases. In our tests, the formation energies of CoSb, Co₂P, Zr₂Co, HfCo₂, FeGe, FeSi and Cr₃Si lay about 0.1 to 0.2 eV per atom above measured ones, but those of Pt's alloys with Cr or Fe (CrPt₃, FePt, FePt₃ and Fe₃Pt) lay about as far below.", "In our tests, without D4, r²SCAN made most magnetic metals' net moments too large, a few by over half. A weak moment can be several times too large, and even a large one may not be real.", "The dispersion term of r²SCAN+D4 can change abruptly with an atom's number of neighbours. As we scaled measured crystals' cells, this put steps of up to 41 meV per atom in the energies of some with Cr. We didn't check this crystal or its elements' references for such a step. One could make its cell and energy wrong."], "values": {"volume_Å3_per_atom": 16.38, "density_g_per_cm3": 6.6, "formation_energy_eV_per_atom": 0.131, "band_gap_eV": 0.0, "magnetic_order": "antiferromagnetic", "net_spin_moment_μB_per_formula_unit": 0.0, "largest_atomic_spin_moment_μB": 2.46}, "structure": {"cell": {"a": 5.091, "c": 7.584}, "sites": [["Zr", "4a", 0, 0, 0], ["Cr", "8f", 0.4931, 0.25, 0.125]], "relaxed_in": "r²SCAN+D4", "starting_structure": "a measured one from the Crystallography Open Database", "before_relaxation": {"space_group": "Fd-3m", "origin_choice": 2, "cell": {"a": 7.215}, "sites": [["Zr", "8a", 0.125, 0.125, 0.125], ["Cr", "16d", 0.5, 0.5, 0.5]]}}, "measured": ["Measured at an unlisted temperature, in space group Fd-3m: a = 7.215 Å (Doklady Akademii Nauk SSSR 161, 1378, 1965; COD 1524738). The relaxed volume is 4.7% larger. The relaxed crystal is less symmetric than the measured one: its cell's shape differs by strains of up to 3.5%, and its atoms are displaced by up to 0.04 Å."], "notes_on_the_results": {"notes": ["Relaxed ZrCr₂: space group I4_122, which is within 0.1 Å of space group I4_1/amd, 6 atoms in the primitive cell, 16.38 Å³ per atom, 6.60 g/cm³", "The crystal began in space group Fd-3m with 6 atoms in the primitive cell, and lost some of that symmetry.", "Neighbours: Zr has 12 Cr (4 at 2.97, 4 at 3.03 and 4 at 3.12 Å) and 4 Zr at 3.17 Å. Cr has 6 Cr (2 at 2.55, 2 at 2.58 and 2 at 2.65 Å) and 6 Zr (2 at 2.97, 2 at 3.03 and 2 at 3.12 Å) [icosahedron].", "Formation energy: 0.131 eV per atom, from ω-Zr (space group P6/mmm; r²SCAN+D4 puts this form 13 meV per atom lower than hcp Zr) and antiferromagnetic bcc Cr (space group Im-3m).", "Magnetism: antiferromagnetic, with no net moment. Spins are opposed in all of the Cr–Cr pairs at 2.55 Å and in all at 2.58 Å. The moments within atomic spheres, whose radii are about 0.4 of each atom's shortest bond and so grow with it, are Cr ±2.46 μB.", "This is the lowest state found from 18 collinear starts. On one structure from earlier in the search, far from the final one, rougher runs with fewer k-points give the states these energies in meV per Cr, by the share of Cr–Cr pairs that are opposed: this order (2/3 at 2.59 Å, 1/3 at 4.49 Å and 2/3 at 5.18 Å), −170; 2/3 at 2.59 Å, 2/3 at 4.49 Å and none at 5.18 Å, −150; half at 5.18 Å (1.6 μB on only 1/4 of the Cr), −10.5; 1/3 at 2.59 Å, 2/3 at 4.49 Å and 2/3 at 5.18 Å (0.5 μB on Cr), −0.9; no moments, 0. With each relaxed and with the full k-points, this state lies 75 meV per Cr below the state without moments.", "Band gap (r²SCAN+D4): none, so it is a metal. The density of states at the Fermi level, averaged over about 0.1 eV, is 0.50 per eV per atom."]}, "run_times": {"this_calculation": ["r²SCAN+D4 single point, 23 runs: from 4 s (6 atoms, 5×5×5 k-mesh, spin-polarised) to 2.1 min (12 atoms, 216 k-points, spin-polarised, light settings) on 4 vCPUs (Intel Xeon), summing to 9.1 min.", "r²SCAN+D4 single point, 2 runs (12 atoms, 490 k-points, spin-polarised): 20 to 22 s each on 16 vCPUs (AMD EPYC).", "r²SCAN+D4 relaxation, 2 runs (6 atoms): 6 s (432 k-points, 4 steps) and 6 s (7×7×7 k-mesh, 5 steps) on 4 vCPUs (Intel Xeon).", "r²SCAN+D4 relaxation, 3 runs (12 atoms, spin-polarised): from 15 s (192 k-points, 2 steps) to 32 s (216 k-points, 9 steps) on 16 vCPUs (AMD EPYC), summing to 71 s.", "r²SCAN+D4 single point, 4 runs (spin-polarised, light settings): from 13 s (6 atoms, 8×8×8 k-mesh) to 7.6 min (12 atoms, 256 k-points) on 4 vCPUs (Intel Xeon), summing to 8.4 min.", "r²SCAN+D4 single point with band energies (12 atoms, 490 k-points, bands at 123 k-points, spin-polarised): 46 s on 16 vCPUs (Intel Xeon).", "Together these used 1.9 vCPU-hours."]}}